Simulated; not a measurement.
{"formula": "Rb2PbNiCl6", "space_group": "Fm-3m", "property": "effective masses", "method": {"name": "r²SCAN+U+rVV10 without spin–orbit coupling or phonons, as the bare bands' conductivity masses, averaged over each edge's carriers at 300 K", "program": "The DFT code and BoltzTraP2 26.3.1"}, "notes": ["The distance to the next band is the least at one k-point, among the states within 0.1 eV of the edge.", "The masses are averaged over magnetic domains.", "Spin–orbit coupling on its heavy atoms can change the masses markedly.", "The moments are held in their order, which a real crystal may have lost at 300 K. Another order, even of nearly the same energy, can halve or double a heavy mass.", "These masses can depend strongly on the U, and with the same U two codes differed by a quarter in one of our tests. Real carriers in such a crystal may hop as small polarons, which are left out.", "The remaining notes are on the crystal's structure and ground state.", "In our tests on five chlorides and bromides, the gap in r²SCAN with a U was up to 1.5 eV too narrow.", "With spin–orbit coupling a gap in r²SCAN+U+rVV10 is usually too narrow, so it needn't be nearer the real one than the gap without.", "r²SCAN+U+rVV10 can choose the wrong magnetic order, or give one to a crystal that really has none."], "caution": "Some of these results are doubtful; see the notes after them.", "values": {"electron_mass_mₑ": 4.2, "electron_density_of_states_mass_mₑ": 9.4, "effective_density_of_conduction_states_at_300_K_per_cm3": 7.2e+20, "distance_to_the_next_conduction_band_of_its_spin_eV": 0.0, "hole_mass_mₑ": 0.84, "hole_density_of_states_mass_mₑ": 1.7, "effective_density_of_valence_states_at_300_K_per_cm3": 5.5e+19, "distance_to_the_next_valence_band_of_its_spin_eV": 0.47}, "structure": {"cell": {"a": 10.388}, "sites": [["Rb", "8c", 0.25, 0.25, 0.25], ["Pb", "4a", 0, 0, 0], ["Ni", "4b", 0.5, 0.5, 0.5], ["Cl", "24e", 0.2691, 0, 0]], "relaxed_in": "r²SCAN+U+rVV10 (U = 2.4 eV on Ni)", "starting_structure": "a calculated one from the Open Quantum Materials Database"}, "ground_state": {"method": "r²SCAN+U+rVV10", "program": "dft", "energy_above_hull_meV_per_atom": 51, "magnetic_order": "antiferromagnetic"}, "notes_on_the_results": {"notes": ["The magnetic cell is twice as large as the crystal's primitive cell. That folds the bands, so the next band can be the same one, brought from another wavevector."], "on_the_method": {"known_error": "We have no test on magnets or on bands as narrow as its electrons', whose masses depend strongly on the functional and the U, and whose real carriers often hop as small polarons."}}, "run_times": {"this_property": ["r²SCAN+U+rVV10 single point with band energies, 7 runs (20 atoms, 64 k-points, spin-polarised): from 14 s (bands at 1 k-point) to 2.6 min (bands at 320 k-points) on 16 vCPUs (Intel Xeon), summing to 9.1 min.", "BoltzTraP2, band interpolation and Boltzmann transport (20 atoms, 8 bands, 379 irreducible k-points): 9 s on 4 vCPUs (AMD EPYC).", "Together these used 2.4 vCPU-hours."]}}